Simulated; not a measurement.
{"formula": "HgNi5Br12", "space_group": "C2/m", "property": "Bader charges", "method": {"name": "r²SCAN+U+rVV10 (U = 2.4 eV on Ni), with Bader's analysis of the density", "program": "our DFT code", "known_error": "In our tests on over 100 crystals, our DFT code's and VASP's mean charges of an element differed by 0.01 e in the median, and by about 0.3 e at most, in perchlorates, where our DFT code's match a calculation with all the electrons."}, "notes": ["A Bader charge is not an oxidation state: in a salt it's usually smaller, and in an alloy it also counts how the atoms share the space.", "Our own script averages the atoms' charges, and gives any maximum of the density on a bond between two like atoms of a non-metal or metalloid to those atoms.", "The values leave out spin–orbit coupling.", "The remaining notes are on the crystal's structure and ground state.", "In our tests on five chlorides and bromides, the gap in r²SCAN with a U was up to 1.5 eV too narrow.", "With spin–orbit coupling a gap in r²SCAN+U+rVV10 is usually too narrow, so it needn't be nearer the real one than the gap without.", "r²SCAN+U+rVV10 can choose the wrong magnetic order, or give one to a crystal that really has none."], "values": {"mean_charges_e": {"Hg": 0.76, "Ni": 1.01, "Br": -0.49}, "mean_basin_volumes_Å3": {"Hg": 19.8, "Ni": 11.2, "Br": 30.6}}, "structure": {"cell": {"a": 6.452, "b": 11.175, "c": 12.47, "beta": 99.93}, "sites": [["Hg", "2a", 0, 0, 0], ["Ni", "2d", 0, 0.5, 0.5], ["Ni", "4g", 0, 0.3333, 0], ["Ni", "4h", 0, 0.1665, 0.5], ["Br", "4i", 0.1279, 0, 0.3845], ["Br", "4i", 0.32, 0, 0.8776], ["Br", "8j", 0.1287, 0.3335, 0.3858], ["Br", "8j", 0.2212, 0.1804, 0.1225]], "relaxed_in": "r²SCAN+U+rVV10 (U = 2.4 eV on Ni)", "starting_structure": "a calculated one from the Alexandria database"}, "ground_state": {"method": "r²SCAN+U+rVV10", "program": "our DFT code", "energy_above_hull_meV_per_atom": 17, "magnetic_order": "ferrimagnetic"}, "run_times": {"this_property": ["Our DFT code, r²SCAN+U+rVV10 single point with Bader charges (18 atoms, 96 k-points, spin-polarised): 70 s on 16 vCPUs (Intel Xeon)."]}}